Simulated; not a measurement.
{"guest": "H", "face": "Ti(0001)", "about": "H on the face and between the atoms under it. That bears on whether it gathers at the face of a growing film of Ti, or is buried in it.", "coverage": "1 H atom in the cell, or 1.9 on each nm²", "method": "Plane-wave PAW DFT in VASP 6.6.1, with its usual datasets at 450 eV. rev-vdW-DF2 made the structures, from the proposals of the learned potential PET-MAD. RPBE, BEEF-vdW and r²SCAN+rVV10 are single points on those, with all lengths scaled to each one's own lattice. The face is an ideal one, in a small cell with no other defect, and energies are electronic unless they say otherwise. The slab is Ti42, 11.5 Å thick with its lowest 14 atoms held, in a cell of 0.51 nm² by 25 Å. Its k-mesh is 3×3 for structures and 5×5 for energies, which are extrapolated from a Gaussian smearing of 0.2 eV, and have a dipole correction. The slab's runs have no spin, and each state was tested for a magnet from one start in rev-vdW-DF2. Against rev-vdW-DF2's, lengths are +1.8% in RPBE, +0.7% in BEEF-vdW, +0.6% in r²SCAN+rVV10. A depth is measured from the surface that a ball of radius 4 Å traces as it rolls over the film's nuclei. An atom is on the face where that is negative, shallow down to 2.15 Å, and deep from there to 4.3 Å.", "search": "PET-MAD relaxed 127 starts of the atom, on the face and under it, and found 9 minima that leave the other atoms on their sites. DFT relaxed the lowest few of each zone. A zone's state is the lowest that ended there. Any structure in which whole planes of the film had slid was set aside, even if lower, since these values are for the unfaulted film. PET-MAD then tried 8 bands between near minima, and 48 pushes of the atom. A top is the highest saddle that DFT converged on the lowest route that was found between two states, and was followed down on both sides. A route may begin at any site on the face whose depth is less than −0.8 Å, since moves along the face are taken to be easier. A lower state or route may exist, and a hop this near the face needn't have the bulk's barrier.", "known_errors": ["Our check against measurements, mostly quoted ones, had only lone atoms in pure metals, with no halogen and only two on a lattice site. It added the interstitials' zero-point energies. For the deepest H's energy against the enthalpy of solution in the bulk, in 14 cases (H), rev-vdW-DF2 was off by a mean 0.11 eV (24% of their mean size), and by 21% in the changes between them, which met our mark. The first figure is 42% in RPBE, 52% in BEEF-vdW and 23% in r²SCAN+rVV10. For the face's state against the deepest, beside the enthalpy of segregation, in 15 cases (C, S, Si and H), rev-vdW-DF2 was off by a mean 0.29 eV (23% of their mean size), and by 56% in the changes between them, which missed our mark. The first figure is 25% in RPBE, 25% in BEEF-vdW and 30% in r²SCAN+rVV10. Those on a lattice site were off by 0.70 eV (50%) and 0.75 eV (79%), against measurements that we had marked beforehand as weak.", "For the barriers against measured ones, most of which are of diffusion in the bulk and were set beside the inner hop's, in 15 cases (C, H, N and O), rev-vdW-DF2 was off by a mean 0.24 eV (18% of their mean size), and by 34% in the changes between them, which missed our mark. The first figure is 17% in RPBE, 19% in BEEF-vdW and 19% in r²SCAN+rVV10.", "In random samples, the differences between a case's states and tops moved by a mean 0.01 eV (1% of their mean size) and at most 0.10 eV, in 174 cases, with two more k-points each way in rev-vdW-DF2. Lone atoms' formation energies then moved by a mean 0.01 eV (1% of their mean size) and at most 0.14 eV, in 171 cases. The Bader charges' grid wasn't tested.", "Our DFT code, a second code with its own datasets, differed on the energies between states and tops by a mean 0.02 eV (1% of their mean size) and at most 0.14 eV, in 122 cases, and in r²SCAN+rVV10 by a mean 0.02 eV (1% of their mean size) and at most 0.15 eV, in 122 cases. It didn't repeat the formation energies.", "On lattice sites, a larger slab moved those differences in rev-vdW-DF2 by a mean 0.11 eV (13% of their mean size) and at most 0.53 eV, in 18 cases, and the formation energies by a mean 0.09 eV (5% of their mean size) and at most 0.59 eV, in 20 cases.", "Between the atoms, a larger slab moved those differences in rev-vdW-DF2 by a mean 0.08 eV (4% of their mean size) and at most 0.37 eV, in 9 cases, and the formation energies by a mean 0.05 eV (4% of their mean size) and at most 0.20 eV, in 9 cases.", "With three times the starts, on the same potential, 1 of 119 states and 1 of 15 tops were new or over 0.05 eV lower."], "states": {"on the face": {"formation_energy_eV": {"from": "½ H2, in the gas", "rev-vdW-DF2": -1.08, "RPBE": -0.97, "BEEF-vdW": -0.98, "r²SCAN+rVV10": -1.26, "range": "0.29 eV, 27% of their mean size", "signs": "agree"}, "in_rev-vdW-DF2": {"depth_Å": -1.45, "height_over_the_clean_face's_outermost_atoms_Å": 1.1, "nearest_neighbours_Å": {"Ti": [1.96, 1.96, 1.96]}, "bader_charge_e": -0.67, "largest_move_of_a_film_atom_Å": 0.07, "strain_energy_of_the_film_without_its_guests_on_the_structures_mesh_eV": 0.03, "wavenumbers_cm-1": "984 992 1009", "it_and_its_neighbours_Å": "H 0.00 0.00 1.10; Ti 0.53 -1.53 -0.01; Ti 1.06 1.23 -0.01; Ti -1.60 0.30 0.00"}}, "shallow": {"formation_energy_eV": {"from": "½ H2, in the gas", "rev-vdW-DF2": -0.46, "RPBE": -0.3, "BEEF-vdW": -0.28, "r²SCAN+rVV10": -0.62, "range": "0.34 eV, 82% of their mean size", "signs": "agree"}, "energy_over_that_on_the_face_eV": {"rev-vdW-DF2": 0.62, "RPBE": 0.66, "BEEF-vdW": 0.7, "r²SCAN+rVV10": 0.64, "range": "0.08 eV, 12% of their mean size", "signs": "agree"}, "in_rev-vdW-DF2": {"depth_Å": 0.66, "height_over_the_clean_face's_outermost_atoms_Å": -1.07, "nearest_neighbours_Å": {"Ti": [2.04, 2.04, 2.04, 2.05, 2.05, 2.05]}, "bader_charge_e": -0.71, "largest_move_of_a_film_atom_Å": 0.08, "strain_energy_of_the_film_without_its_guests_on_the_structures_mesh_eV": 0.06, "wavenumbers_cm-1": "962 971 990", "it_and_its_neighbours_Å": "H 0.00 0.00 -1.07; Ti -1.70 0.33 -2.15; Ti 1.14 1.30 -2.15; Ti 0.56 -1.64 -2.15; Ti 1.73 -0.33 -0.02; Ti -1.16 -1.32 -0.02; Ti -0.57 1.66 -0.02"}}, "deep": {"formation_energy_eV": {"from": "½ H2, in the gas", "rev-vdW-DF2": -0.52, "RPBE": -0.33, "BEEF-vdW": -0.33, "r²SCAN+rVV10": -0.62, "range": "0.29 eV, 64% of their mean size", "signs": "agree"}, "energy_over_that_on_the_face_eV": {"rev-vdW-DF2": 0.56, "RPBE": 0.64, "BEEF-vdW": 0.65, "r²SCAN+rVV10": 0.64, "range": "0.09 eV, 14% of their mean size", "signs": "agree"}, "in_rev-vdW-DF2": {"depth_Å": 2.99, "height_over_the_clean_face's_outermost_atoms_Å": -3.37, "nearest_neighbours_Å": {"Ti": [2.07, 2.07, 2.07, 2.11, 2.11, 2.12]}, "bader_charge_e": -0.7, "largest_move_of_a_film_atom_Å": 0.07, "strain_energy_of_the_film_without_its_guests_on_the_structures_mesh_eV": 0.04, "wavenumbers_cm-1": "859 865 983", "it_and_its_neighbours_Å": "H 0.00 0.00 -3.37; Ti 1.68 -0.33 -4.53; Ti -0.56 1.62 -4.52; Ti -1.13 -1.29 -4.53; Ti -1.70 0.33 -2.15; Ti 0.57 -1.63 -2.15; Ti 1.13 1.31 -2.15"}}}, "barriers": {"rates": "By transition-state theory for one atom, at kT/h over the highest in free energy of the top and the two states, with no tunnelling or count of equivalent paths. Only that atom vibrates, harmonically and as in rev-vdW-DF2, with modes under 50 cm⁻¹ raised to that. At a top it has the two modes across its own motion.", "°C": [200, 300, 400], "from the face to the shallow state": {"route": "PET-MAD's route has 1 saddle. DFT tried the tops of 2 routes.", "inward": {"barrier_eV": {"rev-vdW-DF2": 0.98, "RPBE": 1.02, "BEEF-vdW": 1.05, "r²SCAN+rVV10": 1.03, "range": "0.07 eV, 7% of their mean size"}, "rev-vdW-DF2_zero_point_change_to_the_top_eV": -0.02, "rev-vdW-DF2_prefactor_at_300_°C_per_s": "1.0e+13", "log10_rate_constant_per_s": {"rev-vdW-DF2": [2.7, 4.5, 5.8], "RPBE": [2.2, 4.1, 5.5], "BEEF-vdW": [1.9, 3.9, 5.3], "r²SCAN+rVV10": [2.1, 4.1, 5.4], "range": [0.8, 0.6, 0.5]}}, "outward": {"barrier_eV": {"rev-vdW-DF2": 0.36, "RPBE": 0.36, "BEEF-vdW": 0.35, "r²SCAN+rVV10": 0.39, "range": "0.04 eV, 11% of their mean size"}, "rev-vdW-DF2_zero_point_change_to_the_top_eV": -0.01, "rev-vdW-DF2_prefactor_at_300_°C_per_s": "1.0e+13", "log10_rate_constant_per_s": {"rev-vdW-DF2": [9.3, 10.0, 10.4], "RPBE": [9.2, 9.9, 10.4], "BEEF-vdW": [9.3, 10.0, 10.5], "r²SCAN+rVV10": [8.9, 9.7, 10.2], "range": [0.4, 0.3, 0.3]}}, "top_in_rev-vdW-DF2": {"depth_Å": -0.17, "height_over_the_clean_face's_outermost_atoms_Å": -0.16, "nearest_neighbours_Å": {"Ti": [1.8, 1.81, 1.91, 2.09]}, "bader_charge_e": -0.78, "largest_move_of_a_film_atom_Å": 0.4, "strain_energy_of_the_film_without_its_guests_on_the_structures_mesh_eV": 0.29, "wavenumbers_cm-1": "997 1743", "it_and_its_neighbours_Å": "H 0.00 0.00 -0.16; Ti -0.72 -1.60 0.24; Ti -0.05 1.80 0.03; Ti 1.88 -0.34 -0.20; Ti -1.12 0.20 -1.91"}, "minima_on_its_two_sides_in_rev-vdW-DF2": {"outer": {"is": "on the face", "depth_Å": -1.43, "eV_against_the_top_on_the_structures_mesh": -0.98}, "inner": {"is": "shallow", "depth_Å": 0.67, "eV_against_the_top_on_the_structures_mesh": -0.35}}}, "from the shallow state to the deep state": {"route": "PET-MAD's route has 3 saddles, of which DFT tried the highest 3. DFT tried the tops of 2 routes.", "inward": {"barrier_eV": {"rev-vdW-DF2": 0.44, "RPBE": 0.48, "BEEF-vdW": 0.46, "r²SCAN+rVV10": 0.54, "range": "0.10 eV, 21% of their mean size"}, "rev-vdW-DF2_zero_point_change_to_the_top_eV": -0.01, "rev-vdW-DF2_prefactor_at_300_°C_per_s": "9.9e+12", "log10_rate_constant_per_s": {"rev-vdW-DF2": [8.4, 9.2, 9.8], "RPBE": [8.0, 8.9, 9.6], "BEEF-vdW": [8.2, 9.0, 9.7], "r²SCAN+rVV10": [7.4, 8.4, 9.1], "range": [1.0, 0.8, 0.7]}}, "outward": {"barrier_eV": {"rev-vdW-DF2": 0.51, "RPBE": 0.5, "BEEF-vdW": 0.51, "r²SCAN+rVV10": 0.54, "range": "0.04 eV, 8% of their mean size"}, "rev-vdW-DF2_zero_point_change_to_the_top_eV": 0.0, "rev-vdW-DF2_prefactor_at_300_°C_per_s": "9.3e+12", "log10_rate_constant_per_s": {"rev-vdW-DF2": [7.5, 8.5, 9.2], "RPBE": [7.5, 8.5, 9.2], "BEEF-vdW": [7.5, 8.5, 9.2], "r²SCAN+rVV10": [7.2, 8.2, 8.9], "range": [0.3, 0.3, 0.3]}}, "top_in_rev-vdW-DF2": {"depth_Å": 1.08, "height_over_the_clean_face's_outermost_atoms_Å": -1.08, "nearest_neighbours_Å": {"Ti": [1.82, 1.86, 1.89, 2.13]}, "bader_charge_e": -0.75, "largest_move_of_a_film_atom_Å": 0.57, "strain_energy_of_the_film_without_its_guests_on_the_structures_mesh_eV": 0.37, "wavenumbers_cm-1": "1122 1604", "it_and_its_neighbours_Å": "H 0.00 0.00 -1.08; Ti -0.24 -0.81 0.54; Ti -0.91 0.99 -2.36; Ti 1.36 -0.84 -2.09; Ti 0.34 1.88 -0.14"}, "minima_on_its_two_sides_in_rev-vdW-DF2": {"outer": {"is": "shallow", "depth_Å": 0.66, "eV_against_the_top_on_the_structures_mesh": -0.42}, "inner": {"is": "shallow", "depth_Å": 1.63, "eV_against_the_top_on_the_structures_mesh": -0.28}}}}, "doubts": ["Some of these results are doubtful; see the notes after them."], "notes_on_the_results": {"doubts": ["The clean slab is 0.02 eV lower with spin in rev-vdW-DF2, with a moment of 5.1 μB. Every method's energy includes that gain, and the structure wasn't relaxed with it.", "The shallow state is 0.02 eV lower with spin in rev-vdW-DF2, with a moment of 5.5 μB. Every method's energy includes that gain, and the structure wasn't relaxed with it.", "The deep state is 0.02 eV lower with spin in rev-vdW-DF2, with a moment of 5.5 μB. Every method's energy includes that gain, and the structure wasn't relaxed with it."]}, "run_times": ["rev-vdW-DF2 single points on a crystal at several volumes in VASP (2 atoms): 539 s on 16 vCPUs (AMD EPYC).", "RPBE single points on a crystal at several volumes in VASP (2 atoms): 63 s on 16 vCPUs (AMD EPYC).", "BEEF-vdW single points on a crystal at several volumes in VASP (2 atoms): 542 s on 16 vCPUs (AMD EPYC).", "r²SCAN+rVV10 single points on a crystal at several volumes in VASP (2 atoms): 160 s on 16 vCPUs (AMD EPYC).", "a search with the learned potential PET-MAD, 6 runs (42 to 43 atoms): 3 to 556 s each on 16 vCPUs (AMD EPYC, Intel Xeon).", "rev-vdW-DF2 relaxation of a slab in VASP, with the learned potential PET-MAD choosing the steps, 9 runs (42 to 43 atoms): 1,529 to 7,774 s each on 16 vCPUs (AMD EPYC).", "rev-vdW-DF2 single point on a slab in VASP, with Bader's charges by critic2, 8 runs (42 to 43 atoms): 1,309 to 3,262 s each on 16 vCPUs (AMD EPYC, Intel Xeon).", "RPBE, BEEF-vdW and r²SCAN+rVV10 single points on a slab in VASP, 6 runs (42 to 43 atoms): 3,662 to 7,223 s each on 16 vCPUs (AMD EPYC).", "rev-vdW-DF2 test for spin in VASP (42 atoms): 10,992 s on 16 vCPUs (AMD EPYC).", "rev-vdW-DF2 test for spin, force constants of a guest, and single point without it in VASP, 2 runs (43 atoms): 5,553 to 6,894 s each on 32 vCPUs (AMD EPYC).", "rev-vdW-DF2 test for spin, force constants of a guest, and single point without it in VASP, 3 runs (43 atoms): 6,932 to 11,942 s each on 16 vCPUs (AMD EPYC, Intel Xeon).", "rev-vdW-DF2 search for a saddle in VASP, with the learned potential PET-MAD choosing the steps, 6 runs (43 atoms): 2,170 to 6,801 s each on 16 vCPUs (AMD EPYC, Intel Xeon).", "rev-vdW-DF2 band between two minima in VASP, with the learned potential PET-MAD choosing the steps, 2 runs (43 atoms): 9,370 to 21,087 s each on 32 vCPUs (AMD EPYC, Intel Xeon).", "rev-vdW-DF2 relaxations from a saddle's two sides in VASP, with the learned potential PET-MAD choosing the steps (43 atoms): 4,908 s on 16 vCPUs (AMD EPYC).", "rev-vdW-DF2 relaxation of a molecule, and its single points in four functionals, in VASP (2 atoms): 132 s on 16 vCPUs (AMD EPYC)."]}